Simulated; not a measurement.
{"formula": "K3VTe2Se2", "space_group": "Fmm2", "property": "refractive index and optical absorption", "method": {"name": "r²SCAN+rVV10 by independent particles, moved to HSE06's gap, without excitons, local fields, phonons or spin–orbit coupling", "program": "dft", "known_error": "In our tests on 54 crystals with direct gaps over 1.2 eV, it missed the refractive index measured below the gap by 3% on average, while Abbe numbers were about a quarter too high, and absorption near the edge was often only half the measured."}, "notes": ["If p, d or f levels of Te form a band edge, spin–orbit coupling mixes them, which can brighten a weak or forbidden transition, though not one that parity forbids, and can shrink the spread between polarisations.", "The onsets share the error of HSE06's gap. We have no test on such crystals, and in our tests on other compounds of early transition metals HSE06 was usually wider than the measured gap, mostly an edge of absorption, by 0.4 to 1.0 eV.", "Coordinates of k are in the reciprocal axes of the conventional cell.", "The remaining notes are on the crystal's structure and ground state.", "Without spin–orbit coupling, a narrow gap in r²SCAN+rVV10 of a compound of Sb, Te, Hg or Tl can be too wide as well as too narrow."], "caution": "Some of these results are doubtful; see the notes after them.", "structure": {"cell": {"a": 10.63, "b": 12.213, "c": 8.358}, "sites": [["K", "4a", 0, 0, 0], ["K", "8b", 0.25, 0.25, 0.0908], ["V", "4a", 0, 0, 0.5177], ["Te", "8c", 0, 0.172, 0.3466], ["Se", "8d", 0.1732, 0, 0.6734]], "relaxed_in": "r²SCAN+rVV10", "starting_structure": "a calculated one from the Open Quantum Materials Database"}, "values": {"refractive_index_at_long_wavelengths": 2.44, "electronic_permittivity": 5.97, "refractive_index_at_589_nm": 3.07, "refractive_index_at_589_nm_by_polarisation": {"along a": 2.94, "along b": 3.07, "along c": 3.22}, "birefringence_at_long_wavelengths": 0.093, "birefringence_at_589_nm": 0.275, "abbe_number": null, "onset_of_direct_absorption_at_1_per_μm_eV": 1.54, "onset_above_band_gap_eV": 0.03, "onset_of_direct_absorption_at_10_per_μm_eV": 2.01, "direct_absorption_at_589_nm_per_μm": 14, "efficiency_of_an_ideal_solar_cell_0.5_μm_thick_by_direct_absorption_percent": 30.3}, "ground_state": {"method": "r²SCAN+rVV10", "program": "dft", "energy_above_hull_meV_per_atom": 50, "magnetic_order": "none"}, "notes_on_the_results": {"notes": ["Every transition is moved up by 0.59 eV, which makes the least direct gap 1.51 eV, as in HSE06. That is also its band gap.", "The transition across r²SCAN+rVV10's least direct gap, at the zone-boundary point k = (0, 0, 1), is weak: its Kane energy 2|p|²/m is 0.44 eV, as a mean over polarisations (0.00 along a, 1.3 along b and 0.00 along c). The first transition at that point whose mean Kane energy is 1 eV or more lies 2.33 eV higher.", "Some polarisation reaches 1 per μm at 1.51 eV, and at 1.86 eV all of them do, a spread of 0.35 eV. By axis, it is first reached at 1.71 eV along a, 1.51 eV along b and 1.86 eV along c.", "Up to 9 eV, the mean ε₂, smoothed by 0.1 eV, has 5 peaks, of which the lowest in energy and the most prominent are 5.5 at 2.4 eV, 6.4 at 3.3 eV, 8.4 at 4.1 eV and 4.5 at 5.7 eV.", "Light of 589 nm lies above the direct gap, so the index there is the real part of a complex one, which we haven't tested and which can change fast with the wavelength. The mean index doesn't rise from 656 nm to 486, where it is 3.01 and 2.47, so it has no Abbe number.", "Sunlight (AM1.5G) offers 28.7 mA/cm² above the band gap of 1.51 eV, of which a film 500 nm thick on a mirror, with no reflection at its front, absorbs 27.2. With only the radiative loss of a perfect absorber with that gap, a film's efficiency would be 30.3%.", "Spin–orbit coupling, which is left out, narrows the least direct gap by 0.09 eV, and may move the onsets by as much."]}, "run_times": {"this_property": ["HSE06 single point (8 atoms, 4×4×4 k-mesh): 26 s on 16 vCPUs (Intel Xeon).", "r²SCAN+rVV10 single point with independent-particle optics (8 atoms, 147 k-points, 104 bands, k·p interpolation between the k-points): 89 s on 4 vCPUs (Intel Xeon).", "r²SCAN+rVV10 single point with independent-particle optics (8 atoms, 147 k-points, 1 k-point for the optics, 19 empty bands): 81 s on 4 vCPUs (Intel Xeon).", "Together these used 18 vCPU-minutes."]}}